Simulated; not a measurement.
{"formula": "ScAg2", "space_group": "I4/mmm", "property": "relaxed structure and ground state", "method": {"name": "revPBE", "program": "dft", "in_general": "The crystal is relaxed with density functional theory in a plane-wave PAW code, using revPBE, a GGA functional, with spin. DFT starts from a learned potential's guess (PET-MAD or PET-OMat) where that lies near the starting structure, and from the starting structure too where the guess goes far. A few collinear magnetic orders are tried wherever a moment survives, and the relaxation keeps the starting symmetry unless such an order lowers it. All this is at 0 K, for perfectly ordered crystals, without zero-point energy, spin–orbit coupling, a Hubbard U or long-range dispersion forces."}, "structure": {"cell": {"a": 3.6, "c": 9.05}, "sites": [["Sc", "2a", 0, 0, 0], ["Ag", "4e", 0, 0, 0.334]], "relaxed_in": "revPBE", "starting_structure": "a calculated one from the Materials Project", "before_relaxation": {"space_group": "I4/mmm", "cell": {"a": 3.538, "c": 8.926}, "sites": [["Sc", "2a", 0, 0, 0], ["Ag", "4e", 0, 0, 0.3334]]}}, "values": {"volume_Å3_per_atom": 19.55, "density_g_per_cm3": 7.38, "formation_energy_eV_per_atom": -0.296, "band_gap_eV": 0.0, "magnetic_order": "none"}, "notes_on_the_results": {"notes": ["Relaxed ScAg₂: space group I4/mmm, 3 atoms in the primitive cell, 19.55 Å³ per atom, 7.38 g/cm³", "Neighbours: Sc has 10 Ag (8 at 2.96 and 2 at 3.02 Å) and 4 Sc at 3.60 Å. Ag has 5 Sc (4 at 2.96 and 1 at 3.02 Å) and 5 Ag (4 at 2.96 and 1 at 3.01 Å).", "Formation energy: −0.296 eV per atom, from hcp Sc (space group P6_3/mmc, ferromagnetic in revPBE, unlike the real metal) and fcc Ag (space group Fm-3m).", "Magnetism: no moments. No lower state came from starting with parallel or opposed spins.", "Band gap (revPBE): none, so it is a metal. The density of states at the Fermi level, averaged over about 0.1 eV, is 0.42 per eV per atom."]}, "run_times": {"this_calculation": ["revPBE single point, 9 runs: from 4 s (3 atoms, 512 k-points, light settings) to 22 s (6 atoms, 288 k-points, spin-polarised, light settings) on 4 vCPUs (Intel Xeon), summing to 93 s.", "revPBE relaxation, 2 runs (3 atoms): 9 s (864 k-points, 5 steps) and 20 s (4,000 k-points, 7 steps) on 4 vCPUs (Intel Xeon).", "revPBE single point with band energies (3 atoms, 864 k-points, bands at 336 k-points): 31 s on 4 vCPUs (Intel Xeon).", "Together these used 10 vCPU-minutes."]}}